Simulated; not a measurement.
{"formula": "Y2Bi2O7", "space_group": "Cm", "property": "band gap under pressure", "method": {"name": "r²SCAN, from cells of slightly less and more volume with the shape and atoms relaxed, at 0 K", "program": "dft", "known_error": "In our tests of r²SCAN on nine mostly stiff crystals without moments, the gap's dE/d ln V was on average 1.0 eV from the measured one and its dE/dP 7 meV per GPa, though a soft crystal's error per GPa can be many times that."}, "notes": ["The slopes leave out spin–orbit coupling, which can change them.", "The remaining notes are on the crystal's structure and ground state.", "The gap in r²SCAN is typically 20 to 30% too narrow, by our tests."], "caution": "Some of these results are doubtful; see the notes after them.", "values": {"gap_slope_with_pressure_meV_per_GPa": null, "gap_slope_with_log_volume_eV": null, "least_direct_gap_slope_with_log_volume_eV": null, "hydrostatic_bulk_modulus_GPa": 60.1}, "structure": {"cell": {"a": 7.387, "b": 8.129, "c": 5.318, "beta": 96.14}, "sites": [["Y", "4b", 0, 0.2359, 0], ["Bi", "2a", 0.2248, 0, 0.5027], ["Bi", "2a", 0.7373, 0, 0.5279], ["O", "2a", 0.0187, 0, 0.7469], ["O", "2a", 0.4362, 0, 0.7855], ["O", "2a", 0.9793, 0, 0.25], ["O", "4b", 0.2319, 0.2996, 0.7819], ["O", "4b", 0.2924, 0.1912, 0.278]], "relaxed_in": "r²SCAN", "starting_structure": "a calculated one from the Alexandria database"}, "ground_state": {"method": "r²SCAN", "program": "dft", "energy_above_hull_meV_per_atom": 79, "band_gap_eV": 1.91, "band_gap_with_spin_orbit_eV": 1.92, "magnetic_order": "none"}, "notes_on_the_results": {"notes": ["With 2% less and more volume (steps of 0.02 in ln V), and the shape and atoms relaxed, the pressure changes by +1.41 and −0.99 GPa, which is a bulk modulus of 60.1 GPa. Each 1% of volume changes a by 0.13%, b by 0.47% and c by 0.33%, and the angles too.", "The r²SCAN gap changes by −69 meV when squeezed and by +83 meV when stretched. Those make no single slope. The squeezed side alone gives a dE/d ln V of 3.44 eV and the stretched side 4.17, and neither counts as a result.", "The least direct gap changes by −30 meV when squeezed and by +45 meV when stretched. Those make no single slope. The squeezed side alone gives a dE/d ln V of 1.50 eV and the stretched side 2.26, and neither counts as a result.", "Its elastic constants didn't settle whether the structure is mechanically stable, and these results are for it with its symmetry kept."]}, "run_times": {"this_property": ["r²SCAN relaxation in a fixed cell, 9 runs (11 atoms, 240 k-points): from 13 s (3 steps) to 32 s (7 steps) on 16 vCPUs (AMD EPYC), summing to 3.8 min.", "r²SCAN single point with band energies, 3 runs (11 atoms, bands at 69 k-points): from 17 s (60 k-points) to 18 s (54 k-points) on 4 vCPUs (AMD EPYC), summing to 52 s.", "Together these used 65 vCPU-minutes."]}}